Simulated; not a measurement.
{"subject": "A step of wet etching: the Si–Si bond of Si(SiH₃)F₂–SiH₃, attacked in water by HF, with 1 further water molecule", "context": "The cluster is a free molecule that stands for one site of silicon, with no lattice to hold it. The etchant is met in dilute HF. Clusters and etchants are crossed systematically, so this needn't be a workable etch, and one step's rate isn't a film's etch rate.", "cluster_smiles": "F[Si:1](F)([SiH3])[SiH3:2]", "etchant_smiles": "[FH:3]", "numbered_atoms": "1 is the centre, 2 leaves it, and 3 or an atom like it attacks. Protons on N, O, S and halogens are free to move, so the names are of the starting forms.", "total_charge": 0, "method": {"search": "A learned potential (OrbMol-v2), with a correction for the solvent that we fitted to DFT, searched at random for the complexes, intermediates and saddles, with protons passing directly or by way of the other molecules. It kept only paths on which the named etchant breaks the named bond, though a water may bind the centre too, and which leave the cluster's other bonds whole. So an attack by another of the molecules, on another bond or on a capping group may be faster. Most of that search ran on a quicker network that we taught to copy the potential, which then refined the lowest. All structures are closed shells, so no path by way of radicals, or of the solid's own electrons and holes, was searched.", "structures_and_vibrations": "B3LYP-D4 in PySCF, in a C-PCM continuum of water with SMD's radii (but at least 2 Å for metals), then converged the lowest candidates, followed each saddle downhill to both its ends by relaxations in short steps, and gave the vibrations, by differences of its forces. Its basis is def2-SVP on H to F, and def2-TZVP on heavier atoms without the main groups' f functions, with diffuse functions on N, chalcogens and halogens. Every structure, vibration and energy here is from DFT or beyond. ", "energies": "Final energies are single points by PySCF, in the def2-TZVPD basis with density fitting, in SMD's continuum of water at 25 °C, with SMD18's radii for Br and I and at least 2 Å for each metal. Elements past Kr have def2's scalar-relativistic core potentials, and there is no other relativity, no spin–orbit coupling and no counterpoise correction. The second continuum is C-PCM, with 1.2 times the van der Waals radii (1.32 Å for H, and at least 2.4 Å for metals) and no surface tensions. The values in a vacuum are on the same structures. There most ions with two or more negative charges don't bind their last electrons, which only the basis holds in. CCSD(T) is a composite estimate of its basis limit in a vacuum, with ωB97M-V's solvation energy added: Hartree–Fock in quadruple zeta, MP2's correlation extrapolated from triple and quadruple zeta (both by PySCF), and Psi4's DLPNO-CCSD(T) less its local MP2 in triple zeta, with its normal cut-offs, but for a tight one on pairs and looser ones on triples. The bases are jun-cc-pV(n+d)Z for H, B to F and Al to Cl, cc-pwCVnZ for the d block, and aug-cc-pwCVnZ less its highest diffuse shell for the heavier p block, with core potentials from Cu on. The d block's outer cores and the heavier p block's d shells are correlated, and other cores are frozen. On 14 small reactions of ours, the local approximation was 0.014 eV (0.6% of their mean size) from canonical CCSD(T) on average, and at most 0.04 eV (3%), and bound every complex a little too weakly.", "charges_and_bond_orders": "Charges, Wiberg's bond orders (both in intrinsic atomic orbitals) and frontier levels are ωB97M-V's in SMD. Atoms are numbered by their lines in that point's own structure, and angles are in degrees.", "free_energies": "A free energy adds to each method's energy the zero-point and thermal terms of a rigid rotor and harmonic oscillator, with Grimme's free-rotor entropy for soft modes, at 1 mol/L. Each state is the lowest arrangement that was found for it, with no symmetry number or entropy of conformers, so values are for one bond. Changes of conformer and of hydrogen bonds, the moves of protons away from an intermediate's centre or within the reactants' and products' complexes, and a metal's uptake of water are all taken to be fast.", "barriers_and_rates": "The barrier is the largest rise in free energy along the path, from the separate reactants, their complex, or any intermediate that is reached before that rise's top. B3LYP-D4, with estimated thermal terms, judges which minima off the path are so reached. But where such a minimum seemed deep enough to raise the barrier, and its way in lay within about 30 kJ/mol of that top, ωB97M-V at 25 °C settles it for all methods. Every method's barrier is along the path that is lowest by ωB97M-V, which needn't be its own lowest. Rates are Eyring's, with no tunnelling or recrossing. The continuum is that of pure water at 25 °C at every temperature, which is a rough stand-in for a hot or concentrated bath, and its own entropy is counted in the energy. Bringing molecules together costs a gas's entropy here, so a barrier from the separate reactants probably grows too fast with temperature, by roughly 15 kJ/mol in 100 K, and these rates give no reliable activation energy."}, "known_errors": "These calculations missed their check against measurements, in every method. On 31 measured rates of molecules in water, ωB97M-V's barriers are 13 kJ/mol (17%) off on average, which is over a hundredfold in rate. It orders 49 of 53 clearly different pairs of molecules' rates rightly, but its differences are about as far off as the measured ones are large. Against 19 etch rates of Si, Ge and their compounds, each taken as one site's barrier, it's 27 kJ/mol (30%) off, and orders only 16 of 21 clear pairs rightly, so it doesn't predict selectivities. Its 22 activation energies are 30 kJ/mol (51%) too low on average. No molecule tested an oxidation, fluoride's attack on Si, or any bond of Si or Ge but Si–O, and nothing tested HfO₂, ZrO₂, a low-k film or any III–V compound but AlN. For Si–Si and Si–H bonds, ωB97M-V's barriers are 4 kJ/mol (5%) off on average against five etch rates of silicon, in baths with no oxidant. In our own tests, three new searches in place of the one, with an earlier and less thorough way of following them up, moved 102 barriers by 4 kJ/mol (6%) on average, 13 of them by over 10, and by at most 26. Converging and vibrating the structures again in a triple-zeta basis on every atom moved 21 smaller cases' barriers by 1.2 kJ/mol (1.4%) on average, and by at most 4. The forces leave out the grid's response. Adding it, on a finer grid, moved 34 structures' free energies by 0.3 kJ/mol on average (0.4% of a typical barrier), and by at most 3.", "separate_reactants": {"about": "The zero of every level is the cluster alone at 1 mol/L, and the etchant together with its waters at 1 mol/L, each in the continuum.", "cluster": {"centre": "Si2", "centre's_charge": 1.17, "centre's_neighbours": [{"atoms": "Si2–Si5", "group": "SiH₃, which leaves", "length_ang": 2.356, "bond_order": 0.94, "charge": 0.35}, {"atoms": "Si2–F1", "group": "F", "length_ang": 1.63, "bond_order": 0.62, "charge": -0.58, "hydrogen_bonds_accepted": 0, "angle_from_the_leaving_atom": 108}, {"atoms": "Si2–F3", "group": "F", "length_ang": 1.63, "bond_order": 0.62, "charge": -0.58, "hydrogen_bonds_accepted": 0, "angle_from_the_leaving_atom": 108}, {"atoms": "Si2–Si4", "group": "SiH₃", "length_ang": 2.356, "bond_order": 0.94, "charge": 0.35, "angle_from_the_leaving_atom": 120}], "highest_filled_eV": -9.652, "lowest_empty_eV": 0.825}, "etchant_with_its_waters": {"molecules": "HF + H₂O", "highest_filled_eV": -12.33}}, "mechanism": "direct: no adduct of the new group was found to lie on the path", "lowest_path_found": [{"point": "the reactants' complex", "molecules": "Si₃H₆F₂ + HF + H₂O", "free_energy_at_25_C_kJ_per_mol": {"ωB97M-V": 21.2, "PBE0-D3(BJ)": 25.5, "r²SCAN-D4": 19.8, "LC-ωPBE-D3(BJ)": 24.9, "CCSD(T)": 26.4, "ωB97M-V in C-PCM": 25.2}, "energy_without_thermal_terms_by_ωB97M-V_kJ_per_mol": -22.0, "centre": "Si2", "centre's_charge": 1.16, "centre's_neighbours": [{"atoms": "Si2–Si5", "group": "SiH₃, which leaves", "length_ang": 2.357, "bond_order": 0.94, "charge": 0.36}, {"atoms": "Si2–F1", "group": "F", "length_ang": 1.634, "bond_order": 0.61, "charge": -0.58, "hydrogen_bonds_accepted": 0, "angle_from_the_leaving_atom": 109}, {"atoms": "Si2–F3", "group": "F", "length_ang": 1.636, "bond_order": 0.61, "charge": -0.59, "hydrogen_bonds_accepted": 0, "angle_from_the_leaving_atom": 107}, {"atoms": "Si2–Si4", "group": "SiH₃", "length_ang": 2.356, "bond_order": 0.94, "charge": 0.36, "angle_from_the_leaving_atom": 121}], "imaginary_modes_counted_as_real_per_cm": ["31i"]}, {"point": "saddle 1", "what": "Between the two ends of its descents, Si2–F6 forms, Si2–Si5 breaks, H15 moves from F6 to O7 and H16 moves from O7 to Si5.", "unstable_mode_per_cm": "141i", "that_mode_mostly_changes": ["Si2–Si5", "Si5–H16"], "free_energy_at_25_C_kJ_per_mol": {"ωB97M-V": 114.1, "PBE0-D3(BJ)": 117.9, "r²SCAN-D4": 106.3, "LC-ωPBE-D3(BJ)": 129.1, "CCSD(T)": 129.5, "ωB97M-V in C-PCM": 137.0}, "energy_without_thermal_terms_by_ωB97M-V_kJ_per_mol": 66.1, "centre": "Si2", "centre's_charge": 1.47, "centre's_neighbours": [{"atoms": "Si2–Si5", "group": "SiH₃, which leaves", "length_ang": 2.799, "bond_order": 0.49, "charge": -0.05}, {"atoms": "Si2–F1", "group": "F", "length_ang": 1.637, "bond_order": 0.59, "charge": -0.59, "hydrogen_bonds_accepted": 0, "angle_from_the_leaving_atom": 77}, {"atoms": "Si2–F3", "group": "F", "length_ang": 1.673, "bond_order": 0.53, "charge": -0.63, "hydrogen_bonds_accepted": 0, "angle_from_the_leaving_atom": 170}, {"atoms": "Si2–Si4", "group": "SiH₃", "length_ang": 2.338, "bond_order": 0.92, "charge": 0.32, "angle_from_the_leaving_atom": 88}, {"atoms": "Si2–F6", "group": "F", "length_ang": 1.636, "bond_order": 0.59, "charge": -0.59, "hydrogen_bonds_accepted": 0, "angle_from_the_leaving_atom": 90}], "other_changing_bonds": [{"atoms": "Si5–H16", "length_ang": 2.306, "bond_order": 0.11}]}, {"point": "the products' complex", "molecules": "Si₂H₃F₃ + SiH₄ + H₂O", "free_energy_at_25_C_kJ_per_mol": {"ωB97M-V": -107.0, "PBE0-D3(BJ)": -77.7, "r²SCAN-D4": -97.5, "LC-ωPBE-D3(BJ)": -88.1, "CCSD(T)": -101.4, "ωB97M-V in C-PCM": -106.9}, "energy_without_thermal_terms_by_ωB97M-V_kJ_per_mol": -145.6, "centre": "Si2", "centre's_charge": 1.66, "centre's_neighbours": [{"atoms": "Si2–Si5", "group": "SiH₄, which leaves", "length_ang": 4.07, "bond_order": 0, "charge": 0.58}, {"atoms": "Si2–F1", "group": "F", "length_ang": 1.618, "bond_order": 0.62, "charge": -0.59, "hydrogen_bonds_accepted": 0}, {"atoms": "Si2–F3", "group": "F", "length_ang": 1.605, "bond_order": 0.64, "charge": -0.57, "hydrogen_bonds_accepted": 0}, {"atoms": "Si2–Si4", "group": "SiH₃", "length_ang": 2.328, "bond_order": 0.93, "charge": 0.35}, {"atoms": "Si2–F6", "group": "F", "length_ang": 1.606, "bond_order": 0.64, "charge": -0.57, "hydrogen_bonds_accepted": 0}]}], "barrier": {"at_25_C_kJ_per_mol": {"ωB97M-V": 114.1, "PBE0-D3(BJ)": 117.9, "r²SCAN-D4": 106.3, "LC-ωPBE-D3(BJ)": 129.1, "CCSD(T)": 129.5, "ωB97M-V in C-PCM": 137.0}, "range_over_the_methods_kJ_per_mol": 30.7, "that_range_as_percent_of_ωB97M-V's_barrier": 27, "by_ωB97M-V_it_runs": "from the separate reactants to saddle 1", "its_parts_by_ωB97M-V_kJ_per_mol": {"energy_in_a_vacuum": 162.3, "the_continuum": -96.2, "zero_point_energy": 5.7, "thermal_enthalpy": 0.9, "minus_T_times_entropy": 41.3}, "the_same_rise_by_the_structures'_B3LYP-D4_kJ_per_mol": 141.2}, "rates": [{"celsius": 25, "barrier_by_ωB97M-V_kJ_per_mol": 114.1, "log10_of_the_rate_per_second_with_1_mol_per_L_of_etchant": {"ωB97M-V": -7.2, "PBE0-D3(BJ)": -7.9, "r²SCAN-D4": -5.8, "LC-ωPBE-D3(BJ)": -9.8, "CCSD(T)": -9.9, "ωB97M-V in C-PCM": -11.2}, "log10_of_the_dilute_rate_constant_from_the_separate_reactants_by_ωB97M-V_L_per_mol_s": -7.2}, {"celsius": 80, "barrier_by_ωB97M-V_kJ_per_mol": 122.1, "log10_of_the_rate_per_second_with_1_mol_per_L_of_etchant": {"ωB97M-V": -5.2, "PBE0-D3(BJ)": -5.8, "r²SCAN-D4": -4.0, "LC-ωPBE-D3(BJ)": -7.4, "CCSD(T)": -7.5, "ωB97M-V in C-PCM": -8.6}}], "net_reaction": {"about": "That bond's reaction with the neutral reagent, between separate molecules in the continuum with no explicit water, each at 1 mol/L but for water, which is pure. Against eight measured equilibria, ωB97M-V's net reactions are 28 kJ/mol (109%) too favourable for the four in which HF replaces a borate's OH, and 6 (47%) off on average for the rest. Against the NBS tables (Wagman et al., J. Phys. Chem. Ref. Data 11, Suppl. 2, 1982), ωB97M-V in SMD hydrates a lone HF 14 kJ/mol (43%) too weakly, and a water 4 kJ/mol (16%) too strongly, which by itself makes the side with HF too high.", "smiles": "F + F[Si](F)([SiH3])[SiH3] >> F[Si](F)(F)[SiH3] + [SiH4]", "free_energy_at_25_C_kJ_per_mol": {"ωB97M-V": -158.3, "PBE0-D3(BJ)": -135.7, "r²SCAN-D4": -154.2, "LC-ωPBE-D3(BJ)": -142.3, "CCSD(T)": -155.2, "ωB97M-V in C-PCM": -159.9}, "energy_without_thermal_terms_by_ωB97M-V_kJ_per_mol": -152.3}, "other_saddles_or_held_points": {"about": "These are the structures' own B3LYP-D4 energies, with no thermal terms, above the reactants' complex. None is on the paths above.", "list": [{"between": ["an adduct", "a side reaction's product"], "is_a_saddle": true, "energy_kJ_per_mol": 45.4, "changing_bonds_ang": ["F–Si 1.78", "F–H 1.95"]}, {"between": ["the reactants' complex", "an adduct"], "is_a_saddle": true, "energy_kJ_per_mol": 56.8, "changing_bonds_ang": ["F–Si 1.70", "Si–F 1.69", "Si–F 1.80", "F–H 1.41", "O–H 1.04"]}, {"between": ["the reactants' complex", "an adduct"], "is_a_saddle": true, "energy_kJ_per_mol": 68.5, "changing_bonds_ang": ["Si–O 2.02"]}, {"between": ["an adduct", "a side reaction's product"], "is_a_saddle": true, "energy_kJ_per_mol": 80.2, "changing_bonds_ang": ["Si–F 2.47", "F–H 1.56"]}, {"between": ["the products' complex", "a side reaction's product"], "is_a_saddle": true, "energy_kJ_per_mol": 111.9, "changing_bonds_ang": ["Si–Si 2.86", "Si–H 2.19", "O–H 1.04"]}]}, "starts_in_the_search": 10607, "series": ["Si–SiH₃, with F or SiH₃ on the centre, in which what changes is the number of SiH₃ groups on the centre", "Si(SiH₃)–SiH₃, with H or F on the centre, in which what changes is the number of F groups on the centre", "Si(SiH₃)–SiH₃, with OH or F on the centre, in which what changes is the number of F groups on the centre", "MF₂ with two M′H₃ groups, one of which leaves, in which what changes is the elements M and M′", "Si(SiH₃)F₂–SiH₃ with each etchant"], "structures_ang": {"the separate cluster": ["F 0.910 0.989 1.767", "Si 0.670 0.075 0.439", "F 2.112 -0.649 0.212", "Si 0.292 1.518 -1.384", "Si -0.909 -1.588 0.980", "H 1.452 2.432 -1.536", "H -0.944 2.298 -1.127", "H 0.124 0.700 -2.611", "H -2.196 -0.929 1.316", "H -0.420 -2.374 2.141", "H -1.090 -2.474 -0.197"], "the reactants' complex": ["F 0.513 1.429 0.985", "Si -0.304 1.181 -0.408", "F -0.461 2.708 -0.975", "Si -2.469 0.401 0.098", "Si 1.090 0.018 -1.912", "F -0.088 -1.496 0.506", "O 1.576 -1.155 2.262", "H -2.553 0.037 1.534", "H -2.777 -0.779 -0.746", "H -3.460 1.472 -0.191", "H 2.259 -0.539 -1.188", "H 1.569 0.951 -2.966", "H 0.319 -1.076 -2.552", "H 0.603 -1.386 1.225", "H 2.429 -1.568 2.047", "H 1.753 -0.199 2.280"], "saddle 1": ["F -2.626 0.112 0.627", "Si -1.126 0.731 0.843", "F -1.625 1.777 2.050", "Si 0.526 -0.383 2.066", "Si -0.748 -1.151 -1.194", "F -0.814 1.946 -0.208", "O 1.644 1.123 -1.371", "H 1.796 -0.258 1.305", "H 0.148 -1.819 2.116", "H 0.740 0.108 3.456", "H 0.399 -1.613 -2.064", "H -1.132 -2.415 -0.481", "H -1.852 -0.945 -2.193", "H 2.412 0.582 -1.655", "H 1.393 1.709 -2.117", "H 0.865 0.497 -1.180"], "the products' complex": ["F 0.407 -2.530 -0.910", "Si 1.070 -1.178 -0.318", "F 2.626 -1.572 -0.280", "Si 0.473 0.621 -1.669", "Si -2.623 -0.228 1.107", "F 0.537 -1.188 1.197", "O 2.250 0.964 0.791", "H -0.430 0.123 -2.735", "H 1.709 1.173 -2.271", "H -0.223 1.634 -0.847", "H -2.579 -1.376 2.044", "H -4.025 0.228 0.945", "H -1.797 0.886 1.631", "H -2.100 -0.651 -0.217", "H 2.982 1.419 0.346", "H 1.723 1.675 1.188"]}, "run_times": ["search by a learned potential (OrbMol-v2) plus a model of solvation, 2 runs (11 to 16 atoms): 17 to 796 s each on 16 vCPUs (AMD EPYC).", "convergence of saddles, with the descents to their ends, by B3LYP-D4 in C-PCM water, in PySCF, 8 runs (16 atoms): 53 to 1,301 s each on 4 vCPUs (AMD EPYC, Intel Xeon).", "relaxation of the lowest candidates by B3LYP-D4 in C-PCM water, in PySCF, 7 runs (2 to 16 atoms): 12 to 306 s each on 4 vCPUs (AMD EPYC, Intel Xeon).", "vibrations by B3LYP-D4 in C-PCM water, in PySCF, 3 runs (16 atoms): 135 to 210 s each on 16 vCPUs (AMD EPYC, Intel Xeon).", "def2-TZVPD single points in PySCF, in four functionals in SMD water, and in ωB97M-V also in C-PCM and a vacuum, 9 runs (2 to 16 atoms): 11 to 326 s each on 4 vCPUs (AMD EPYC).", "vibrations by B3LYP-D4 in C-PCM water, in PySCF, 5 runs (2 to 11 atoms): 7 to 132 s each on 4 vCPUs (AMD EPYC, Intel Xeon).", "search by a learned potential (OrbMol-v2) plus a model of solvation, 4 runs (2 to 8 atoms): 11 to 243 s each on 4 vCPUs (AMD EPYC)."]}